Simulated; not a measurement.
{"formula": "RbTmO2", "space_group": "R-3m", "property": "point defect", "of": {"defect": "V on Tm's site"}, "method": {"name": "HSE06 supercell at one k-point, with the atoms held where r²SCAN left them after a search in PBEsol, and corrected for its size", "program": "VASP 6.6.1, with our DFT code for the band gap and the permittivities, and pydefect 0.10.1 for the correction", "known_error": "Twelve levels of V to Ni in five semiconductors, none an oxide or halide, lay 0.2 eV too near the valence band on average and up to 0.75."}, "notes": ["Charges from +2 to −2 were calculated, in a supercell of 48 atoms whose images lie 9.6 Å apart. There, at one mean-value k-point, away from Γ, VASP relaxed 26 defect structures with PBEsol, and then, with r²SCAN, the best at each charge that the defect held. A relaxation stops, often at its first step in the second functional, once it is predicted to gain under 4 meV more in the first or 8 meV in the second, and that gain is counted. One that runs out of steps may have up to 50 meV left. The size correction (after Kumagai and Oba) uses a static permittivity of 9.8 to 15.9 by axis.", "Where V has a partly filled d or f shell, its levels are less sure, since its structures and spins come from semilocal functionals, and a hybrid too can misplace such a shell.", "Only the nearest neighbours are listed, so longer bonds may be left out.", "The remaining notes are on the crystal's structure and ground state.", "Tm is calculated as trivalent, with its 4f electrons held in the core, so their moment and levels are left out. Its PAW file is pslibrary's, regenerated with an added f projector that was set by agreement with VASP.", "Tm's empty 4f level may really lie below the conduction band, and narrow the gap.", "The gap in r²SCAN is usually too narrow, unless a real 4f level lies inside it."], "caution": "Some of these results are doubtful; see the notes after them.", "values": {"host_band_gap_eV": 5.16, "stable_charges": [2, 1, 0, -1], "transition_levels": [{"charges": "+2/+1", "above_valence_band_eV": 1.51, "below_conduction_band_eV": 3.65}, {"charges": "+1/0", "above_valence_band_eV": 2.51, "below_conduction_band_eV": 2.65}, {"charges": "0/-1", "above_valence_band_eV": 3.79, "below_conduction_band_eV": 1.37}]}, "structure": {"cell": {"a": 3.413, "c": 19.455}, "sites": [["Rb", "3a", 0, 0, 0], ["Tm", "3b", 0, 0, 0.5], ["O", "6c", 0, 0, 0.2244]], "relaxed_in": "r²SCAN", "starting_structure": "a measured one from the Crystallography Open Database"}, "ground_state": {"method": "r²SCAN", "program": "our DFT code", "energy_above_hull_meV_per_atom": 0, "magnetic_order_without_4f_moments": "none"}, "notes_on_the_results": {"notes": ["VASP then ran HSE06 on five of the defect's structures and on the perfect cell, with the atoms held. Those are the states that were stable in r²SCAN or might become so, with any other spin that lay lowest in PBEsol but that neither of the two could hold, and the hybrid hasn't tested any other charge. The valence-band top is the perfect cell's highest level, moved by r²SCAN's step from its k-point to the true top, and the gap of 5.2 eV is HSE06's by our DFT code. The 4f electrons of Tm are held in the core, so any band edge, level or trapping that they would bring is left out.", "As the Fermi level rises through the gap, the defect's charge goes from +2 to +1, then 0, then −1. (+2/+1) lies 1.51 eV above the valence-band top and 3.65 eV below the conduction-band bottom. (+1/0) lies 2.51 eV above the valence-band top and 2.65 eV below the conduction-band bottom. (0/−1) lies 3.79 eV above the valence-band top and 1.37 eV below the conduction-band bottom.", "Counting from the valence-band top, the study from r²SCAN's energies, in the same gap, has (+2/+1) at 2.09 eV; (+1/0) at 2.86 eV; (0/−1) at 3.86 eV.", "At a charge of +2, it has 6 O at 1.93 to 1.98 Å, where Tm had 6 O at 2.27 Å. At a charge of +1, with one unpaired electron and 92% of the atoms' spin on one V, it has 6 O at 1.94 to 2.11 Å, where Tm had 6 O at 2.27 Å. At a charge of 0, with two unpaired electrons and 97% of the atoms' spin on one V, it has 6 O at 2.10 to 2.24 Å, where Tm had 6 O at 2.27 Å. At a charge of −1, with three unpaired electrons and 98% of the atoms' spin on one V, it has 6 O at 2.28 Å, where Tm had 6 O at 2.27 Å.", "In HSE06 some of the charge is in a band at a charge of −2, so that state is left out.", "HSE06 often makes so wide a gap too narrow, by a few tenths of an eV or, in the widest, by over 2 eV, so levels may lie further from one edge or both than is given, and one just inside the true gap may be missed.", "Another form of this crystal is 2 meV per atom lower, so this one may be unstable to a distortion that this supercell can't hold."]}, "run_times": {"this_property": ["Our DFT code, r²SCAN single point (4 atoms, 196 k-points): 5 s on 4 vCPUs (Intel Xeon).", "Our DFT code, HSE06 single point with band energies (4 atoms, 100 k-points, bands at 1 k-point): 30 s on 16 vCPUs (Intel Xeon).", "Our DFT code, r²SCAN single point with band energies (4 atoms, 432 k-points, bands at 4 k-points): 6 s on 4 vCPUs (Intel Xeon).", "Our DFT code, r²SCAN DFPT Γ-point phonons, permittivity and Born charges with their ground state (4 atoms, 196 k-points, 256-point k-mesh for the field's response in a reduced basis, 672-point k-mesh for the sum of the electric susceptibility): 2.7 min on 4 vCPUs (Intel Xeon).", "pydefect, finite-size charge corrections, 28 runs: 2 to 4 s each on 4 vCPUs, summing to 66 s.", "Its runs, timed or not, include those on the perfect crystal, and the semilocal search for the defect's structures."]}}